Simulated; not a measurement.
{"fragment": "CH2", "formula": "CH2", "covered_by": "CH2CHCH2*, 3 in the cell, or 2.7 a nm²", "face": "Mo(110)", "about": "Part of a network of reactions for the thermal atomic layer deposition of Mo on itself. The slab was cut from the crystal at rev-vdW-DF2's lattice (a = 3.149 Å), and is 6.7 Å thick, with its lowest 50% of atoms held. In rev-vdW-DF2's tests of this slab with Cl, CO and an adatom, a finer k-mesh than the energies' moved an energy of adsorption by up to 0.03 eV (1.5%), a wider cell (where the site was the same) by 0.02 eV (0.8%), and more held layers by 0.02 eV (0.9%), where the percentages are of those energies' mean size. ", "method": "Plane-wave PAW DFT in our DFT code. rev-vdW-DF2 made the structures and vibrations, from starts that learned potentials proposed, and r²SCAN+rVV10, optB88-vdW and RPBE are single points on those structures. optB88-vdW is close kin to rev-vdW-DF2, so their agreement shows little. RPBE has no dispersion, so it binds large fragments too weakly, to the slab and to each other. A star marks what is adsorbed. Energies are electronic, with no zero-point energy unless they say so. PET-MAD ran with D3 dispersion. The slab is Mo64, with its lowest 32 atoms held, in a cell of 1.12 nm² by 22.5 Å, with a dipole correction. Its k-mesh is 2×2 shifted for structures and 3×3 for energies, which are extrapolated from a Gaussian smearing of 0.2 eV. Each energy had a search for lower electronic states. rev-vdW-DF2's also tested for a magnet, and the other methods have spin only where it found one. In a bond or a structure the slab's atoms are marked (s) and the layer's (l), and z is from the slab's highest atom under the layer alone. Atoms count as bonded within 1.22 times the sum of their covalent radii plus 0.1 Å, and hollows of different stacking aren't told apart. Wavenumbers are with the slab held still, so by the reduced mass the stretch of a bond to one of its atoms is too low, by up to about half where that atom is much the lighter. The layer is held still too, so the stretch of a heavy atom's bond to one of its light atoms can be several times too low. The layer's copies are spectators, and whatever the equation names is added to them. Every structure has that same count, which stay whole on the slab but are arranged anew, and its energy is taken against the layer alone, as its own search arranged it, which needn't be the lowest way. What is added can squeeze the spectators into the rest of a small cell, which can cost more than on a wide face at this coverage. Only a metal atom that is added, bare or in a complex, may bond to spectators, and not if one of its ligands is their like. Any other bond to one counts as another species, and so as another step. Whether such a layer would form, or last at a process's temperature, isn't tested here.", "the_layer_alone_in_rev-vdW-DF2": {"copies_by_their_bonds": {"C to 1 Mo; C to 2 Mo; C to 3 Mo; H to 1 Mo (×2)": 2, "C to 1 Mo; C to 3 Mo (×2); H to 1 Mo (×2)": 1}}, "known_errors": ["Against 9 binding energies of H, O and small molecules on Ru, Rh and Ir, derived from measurements, the mean absolute error was 0.33 eV (29% of the mean size) in rev-vdW-DF2, 0.49 (43%) in r²SCAN+rVV10, 0.33 (29%) in optB88-vdW and 0.29 (25%) in RPBE. In rev-vdW-DF2, all of them were too strong. RPBE's error is mostly that of NH₃ and two alkanes, which it binds too weakly or not at all. In rev-vdW-DF2, 7 differences between them of over 0.2 eV (0.61 on average) were 25% off, and 100% had the right sign. So rev-vdW-DF2 missed our pass mark (0.2 eV and 25%, with differences under 50% off and 85% right in sign). Trends between faces are barely tested. No measured case had a halogen, a precursor or a large ligand, or was on Mo or a compound.", "That check is of clean faces. Among spectators only two values were checked, water's binding among O on Ru and CO's barrier to burning among O on Rh (with 0.44 of a layer, against the measured 0.5), and the mean absolute error was 0.18 eV (20% of the mean size) in rev-vdW-DF2, 0.33 (37%) in r²SCAN+rVV10, 0.18 (21%) in optB88-vdW and 0.27 (30%) in RPBE. These are too few for a pass.", "A lower arrangement may exist. A fragment that is no step's reactant has seldom had such a start.", "Of 161 random states and tops on covered faces, a search twice as long from another seed found one lower by over 0.1 eV for 29 (18%), by 1.12 eV at most, and only a higher one for 25. It found one for 1 of the 2 that had none.", "In 14 random cases with no spin in the narrower cells, VASP's r²SCAN+rVV10 gave the saddles' heights over their two ends within 0.008 eV of this program's on average (1.0% of their mean size), and 0.04 eV at worst."], "search": "The learned potential PET-MAD relaxed 72 starts, and then 32 changes to the lowest. Some were set aside, as a spectator broke up (3 starts); it bonded to a spectator (1 start). Another learned potential relaxed the lowest again. DFT relaxed 5 of the proposed structures.", "reaction": "CH4(g) → CH2* + H2(g)", "its_energy_eV": {"covered": {"rev-vdW-DF2": 0.18, "r²SCAN+rVV10": 0.15, "optB88-vdW": 0.22, "RPBE": 0.72, "range": "0.57 eV, 180% of their mean size (0.07 eV without RPBE)", "signs": "agree"}, "clean": {"rev-vdW-DF2": 0.24, "r²SCAN+rVV10": 0.19, "optB88-vdW": 0.3, "RPBE": 0.71}}, "rise_from_the_clean_face_eV": {"rev-vdW-DF2": -0.06, "r²SCAN+rVV10": -0.05, "optB88-vdW": -0.08, "RPBE": 0.01, "range": "0.09 eV, of values near zero (0.03 eV without RPBE)", "signs": "too near zero to tell"}, "in_rev-vdW-DF2": {"bonded": "C to 3 Mo; H to 1 Mo", "bonded_on_the_clean_face": "C to 3 Mo; H to 1 Mo", "bonds_to_the_slab_Å": {"C1–Mo(s)": [2.19, 2.22, 2.24], "H3–Mo(s)": [1.96]}, "own_bonds_Å": {"C1–H2": 1.1, "C1–H3": 1.18}, "bader_charge_e": -0.83, "bader_charges_e": {"C1": -0.8, "H2": 0.03, "H3": -0.06}, "work_function_eV": {"the_layer_alone": 3.64, "with_it": 3.56}, "wavenumbers_cm-1": "274 332 411 499 609 651 1462 2179 2950", "to_the_nearest_spectators_Å": ["H2–H(l) 2.81", "C1–H(l) 2.83", "C1–H(l) 2.92"], "structure_Å": "C1 0.00 0.00 1.38; H2 0.43 -0.31 2.35; H3 -0.93 0.60 1.78; Mo(s) -1.39 0.94 -0.09; Mo(s) -0.43 -1.64 -0.05; Mo(s) 1.40 0.88 -0.05; H(l) 2.03 -2.62 2.24; H(l) -1.27 -2.36 2.29; H(l) 2.27 1.59 2.30"}, "run_times": ["a search for a fragment's layers with the learned potential PET-MAD (128 atoms): 2,305 s on 16 vCPUs (AMD EPYC).", "anneals by molecular dynamics, and relaxations with a learned potential, and not DFT (88 atoms): 115 s on one shared H100.", "relaxations with a learned potential, and not DFT, 2 runs (88 to 91 atoms): 1 s each on one shared H100.", "rev-vdW-DF2 relaxation of a slab in our DFT code, 9 runs (88 to 91 atoms): 65 to 155 s each on 16 vCPUs (AMD EPYC, Intel Xeon).", "rev-vdW-DF2 single point on a slab in our DFT code, with a search for lower electronic states, 4 runs (88 to 91 atoms): 32 to 531 s each on 16 vCPUs (AMD EPYC, Intel Xeon).", "a search for a fragment's poses with the learned potential PET-MAD (67 atoms): 75 s on 16 vCPUs (AMD EPYC).", "a search for a fragment's poses among spectators with the learned potential PET-MAD (91 atoms): 292 s on 16 vCPUs (AMD EPYC).", "r²SCAN+rVV10 single point on a slab in our DFT code, with a search for lower electronic states, 2 runs (88 to 91 atoms): 117 to 217 s each on 16 vCPUs (AMD EPYC, Intel Xeon).", "optB88-vdW single point on a slab in our DFT code, with a search for lower electronic states, 2 runs (88 to 91 atoms): 44 to 71 s each on 16 vCPUs (AMD EPYC, Intel Xeon).", "RPBE single point on a slab in our DFT code, with a search for lower electronic states, 2 runs (88 to 91 atoms): 41 to 70 s each on 16 vCPUs (AMD EPYC, Intel Xeon).", "rev-vdW-DF2 force constants of an adsorbate by finite differences in our DFT code (91 atoms): 228 s on 16 vCPUs (AMD EPYC)."]}